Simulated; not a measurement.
{"formula": "TlAgCoBr4", "space_group": "I-4", "property": "effective masses", "method": {"name": "r²SCAN+U+rVV10 without spin–orbit coupling or phonons, as the bare bands' conductivity masses, averaged over each edge's carriers at 300 K", "program": "The DFT code and BoltzTraP2 26.3.1"}, "notes": ["A carrier's mass is the harmonic mean over directions.", "The distance to the next band is the least at one k-point, among the states within 0.1 eV of the edge.", "A density-of-states mass is that of one band with both spins which would hold as many carriers.", "Spin–orbit coupling on its heavy atoms can change the masses markedly.", "The moments are held in their order, which a real crystal may have lost at 300 K. Another order, even of nearly the same energy, can halve or double a heavy mass.", "Values are capped at 50 mₑ. A heavier mass is only rough, and the interpolation's noise can make it far too light.", "These masses can depend strongly on the U, and with the same U two codes differed by a quarter in one of our tests. Real carriers in such a crystal may hop as small polarons, which are left out.", "Coordinates of k are in the reciprocal axes of the conventional cell.", "The remaining notes are on the crystal's structure and ground state.", "In our tests on five chlorides and bromides, the gap in r²SCAN with a U was up to 1.5 eV too narrow.", "r²SCAN+U+rVV10 can choose the wrong magnetic order, or give one to a crystal that really has none."], "caution": "Some of these results are doubtful; see the notes after them.", "values": {"electron_mass_mₑ": 27, "electron_masses_by_direction_mₑ": {"in the ab plane": 19, "along c": "over 50"}, "electron_density_of_states_mass_mₑ": 20, "effective_density_of_conduction_states_at_300_K_per_cm3": 2.2e+21, "conduction_bottom_at": "zone-boundary point k = (0.5, 0, 0.5)", "distance_to_the_next_conduction_band_of_its_spin_eV": 0.0, "distance_to_the_conduction_bottom_of_the_other_spin_eV": 1.23, "hole_mass_mₑ": 2.9, "hole_masses_by_direction_mₑ": {"in the ab plane": 2.2, "along c": 9.1}, "hole_density_of_states_mass_mₑ": 2.4, "effective_density_of_valence_states_at_300_K_per_cm3": 9.1e+19, "valence_top_at": "zone-boundary point k = (0, 0, 1)", "distance_to_the_next_valence_band_of_its_spin_eV": 0.02, "distance_to_the_valence_top_of_the_other_spin_eV": 0.07}, "structure": {"cell": {"a": 7.402, "c": 8.179}, "sites": [["Tl", "2a", 0, 0, 0], ["Ag", "2b", 0, 0, 0.5], ["Co", "2c", 0, 0.5, 0.25], ["Br", "8g", 0.1914, 0.2466, 0.3351]], "relaxed_in": "r²SCAN+U+rVV10 (U = 2.3 eV on Co)", "starting_structure": "a calculated one from the Alexandria database"}, "ground_state": {"method": "r²SCAN+U+rVV10", "program": "dft", "energy_above_hull_meV_per_atom": 81, "magnetic_order": "ferromagnetic", "kind_of_order_is_decided_in_this_method": false}, "notes_on_the_results": {"notes": ["Electrons, whose edge lies at the zone-boundary point k = (0.5, 0, 0.5): 18.9 mₑ in the ab plane and 150 along c, with a harmonic mean of 26.7. Their density-of-states mass, that of one band with both spins which would hold as many carriers as all their valleys do, is 19.6 mₑ. At the edge's own wavevector, the next band of its spin lies 0.09 eV higher. Among the states within 0.1 eV of the edge, that vertical distance falls to zero. The other spin's edge lies about 1.23 eV higher.", "The remaining notes are on the crystal's structure and ground state.", "The crystal's relaxation moved far from the starting structure.", "The magnetic order is undecided, since the lowest states are too close to rank with confidence."], "on_the_method": {"known_error": "We have no test on magnets or on bands as narrow as its electrons', whose masses depend strongly on the functional and the U, and whose real carriers often hop as small polarons."}}, "run_times": {"this_property": ["r²SCAN+U+rVV10 single point with band energies, 5 runs (7 atoms, 192 k-points, spin-polarised): from 27 s (bands at 42 k-points) to 80 s (bands at 280 k-points) on 16 vCPUs, summing to 3.9 min.", "r²SCAN+U+rVV10 single point with band energies (7 atoms, 192 k-points, bands at 1 k-point, spin-polarised): 32 s on 4 vCPUs (Intel Xeon).", "BoltzTraP2, band interpolation and Boltzmann transport (7 atoms, 8 bands, 545 irreducible k-points): 7 s on 4 vCPUs (AMD EPYC).", "Together these used 65 vCPU-minutes."]}}